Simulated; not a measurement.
{"formula": "Ba(BF4)2", "space_group": "C2/m", "property": "point defect", "of": {"defect": "interstitial F"}, "method": {"name": "HSE06 supercell at one k-point, with the atoms held where r²SCAN left them after a search in PBEsol, and corrected for its size", "program": "VASP 6.6.1, with our DFT code for the band gap and the permittivities, and pydefect 0.10.1 for the correction", "known_error": "This sort of defect wasn't checked systematically, but donors' levels deeper than 0.1 eV were 0.3 eV from measured ones on average, and anion vacancies' 0.5 eV."}, "notes": ["Charges from +3 to −1 were calculated, in a supercell of 55 atoms whose images lie 9.5 Å apart. There, at one mean-value k-point, away from Γ, VASP relaxed 17 defect structures with PBEsol, and then, with r²SCAN, the best at each charge that the defect held. A relaxation stops, often at its first step in the second functional, once it is predicted to gain under 4 meV more in the first or 8 meV in the second, and that gain is counted. One that runs out of steps may have up to 50 meV left. The size correction (after Kumagai and Oba) uses a static permittivity of 5.1 to 7.6 by axis.", "Each charge's spin was chosen at a k-point that splits degenerate levels, and in PBEsol unless another came close there, so a higher one may be the true one. Only its likeliest places were calculated, so a lower one may have been missed. Only the nearest neighbours are listed, so longer bonds may be left out.", "The remaining notes are on the crystal's structure and ground state.", "The gap of a halide in r²SCAN is typically 25 to 35% too narrow, by our tests."], "caution": "Some of these results are doubtful; see the notes after them.", "values": {"host_band_gap_eV": 10.63, "stable_charges": [1, 0, -1], "transition_levels": [{"charges": "+1/0", "above_valence_band_eV": 1.7, "below_conduction_band_eV": 8.93}, {"charges": "0/-1", "above_valence_band_eV": 3.04, "below_conduction_band_eV": 7.59}]}, "structure": {"cell": {"a": 12.531, "b": 5.024, "c": 4.746, "beta": 111.95}, "sites": [["Ba", "2a", 0, 0, 0], ["B", "4i", 0.3481, 0, 0.2873], ["F", "4i", 0.2293, 0, 0.1421], ["F", "4i", 0.4004, 0, 0.0686], ["F", "8j", 0.1153, 0.2711, 0.5345]], "relaxed_in": "r²SCAN", "starting_structure": "a measured one from the Crystallography Open Database"}, "ground_state": {"method": "r²SCAN", "program": "our DFT code", "energy_above_hull_meV_per_atom": 0, "magnetic_order": "none"}, "notes_on_the_results": {"notes": ["VASP then ran HSE06 on three of the defect's structures and on the perfect cell, with the atoms held. Those are the states that were stable in r²SCAN or might become so, and the hybrid hasn't tested any other charge. The valence-band top is the perfect cell's highest level, moved by r²SCAN's step from its k-point to the true top, and the gap of 10.6 eV is HSE06's by our DFT code.", "As the Fermi level rises through the gap, the defect's charge goes from +1 to 0, then −1. (+1/0) lies 1.70 eV above the valence-band top and 8.93 eV below the conduction-band bottom. (0/−1) lies 3.04 eV above the valence-band top and 7.59 eV below the conduction-band bottom.", "Counting from the valence-band top, the study from r²SCAN's energies, in the same gap, has (+1/0) at 1.61 eV; (0/−1) at 3.19 eV.", "At a charge of −1, it has 2 Ba at 2.36 Å and 4 F at 2.55 to 2.57 Å. At a charge of 0, with one unpaired electron and 75% of the atoms' spin on one F, it has 4 F at 2.09 to 2.49 Å. At a charge of +1, it has 1 F at 1.43 Å, and one B atom has moved 0.9 Å away from it.", "At a charge of +1, HSE06 leaves a force of 1.3 eV/Å, net of any in the perfect cell, on an atom, so that state might gain up to some tenths of an eV by relaxing.", "In the study in r²SCAN, the last hole at a charge of +1 is bound hardly more deeply, if at all, than one that traps itself in the perfect crystal, which gains 2.27 eV with its self-interaction avoided. So it may belong or pass to the host, and that charge may not be stable. HSE06 often makes so wide a gap too narrow, by a few tenths of an eV or, in the widest, by over 2 eV, so levels may lie further from one edge or both than is given, and one just inside the true gap may be missed."]}, "run_times": {"this_property": ["Our DFT code, r²SCAN single point (11 atoms, 64 k-points): 7 s on 4 vCPUs (AMD EPYC).", "Our DFT code, HSE06 single point with band energies (11 atoms, 32 k-points, bands at 1 k-point): 20 s on 16 vCPUs (AMD EPYC).", "Our DFT code, r²SCAN single point with band energies (11 atoms, 147 k-points, bands at 4 k-points): 12 s on 4 vCPUs (AMD EPYC).", "Our DFT code, r²SCAN DFPT Γ-point phonons, permittivity and Born charges with their ground state (11 atoms, 64 k-points, further k-points of its own for the field's response): 14 s on 16 vCPUs (AMD EPYC).", "pydefect, finite-size charge corrections, 20 runs: 2 to 3 s each on 4 vCPUs, summing to 45 s.", "Its runs, timed or not, include those on the perfect crystal, and the semilocal search for the defect's structures."]}}